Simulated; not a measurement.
{"formula": "Sr3GeO5", "space_group": "P4/ncc", "property": "point defect", "of": {"defect": "Sb on Ge's site"}, "method": {"name": "HSE06 supercell at one k-point, with the atoms held where r²SCAN left them after a search in PBEsol, and corrected for its size", "program": "VASP 6.6.1, with our DFT code for the band gap and the permittivities, and pydefect 0.10.1 for the correction"}, "notes": ["Charges from +1 to −1 were calculated, in a supercell of 72 atoms whose images lie 10.0 Å apart. There, at one mean-value k-point, away from Γ, VASP relaxed eight defect structures with PBEsol, and then, with r²SCAN, the best at each charge that the defect held. A relaxation stops, often at its first step in the second functional, once it is predicted to gain under 4 meV more in the first or 8 meV in the second, and that gain is counted. One that runs out of steps may have up to 50 meV left. The size correction (after Kumagai and Oba) uses a static permittivity of 11.0 to 14.0 by axis.", "Only the nearest neighbours are listed, so longer bonds may be left out.", "The remaining notes are on the crystal's structure and ground state.", "The gap in r²SCAN is typically 20 to 30% too narrow, by our tests."], "caution": "Some of these results are doubtful; see the notes after them.", "values": {"host_band_gap_eV": 4.62, "stable_charges": [1, -1], "transition_levels": [{"charges": "+1/-1", "above_valence_band_eV": 2.58, "below_conduction_band_eV": 2.04}]}, "structure": {"origin_choice": 2, "cell": {"a": 7.074, "c": 11.116}, "sites": [["Sr", "4c", 0.25, 0.25, 0.0114], ["Sr", "8f", 0.0558, 0.9442, 0.25], ["Ge", "4b", 0.75, 0.25, 0], ["O", "4c", 0.25, 0.25, 0.2921], ["O", "16g", 0.0755, 0.663, 0.4023]], "relaxed_in": "r²SCAN", "starting_structure": "a calculated one from the Alexandria database"}, "ground_state": {"method": "r²SCAN", "program": "our DFT code", "energy_above_hull_meV_per_atom": 6, "magnetic_order": "none"}, "notes_on_the_results": {"notes": ["VASP then ran HSE06 on three of the defect's structures and on the perfect cell, with the atoms held. Those are the states that were stable in r²SCAN or might become so, and the hybrid hasn't tested any other charge. The valence-band top is the perfect cell's highest level, moved by r²SCAN's step from its k-point to the true top, and the gap of 4.6 eV is HSE06's by our DFT code.", "As the Fermi level rises through the gap, the defect's charge goes from +1 to −1. (+1/−1) lies 2.58 eV above the valence-band top and 2.04 eV below the conduction-band bottom. It takes more than one electron at once (negative U), and there the charge 0 lies 0.12 eV higher.", "Counting from the valence-band top, the study from r²SCAN's energies, in the same gap, has (+1/−1) at 2.52 eV.", "At a charge of +1, it has 4 O at 1.87 Å, where Ge had 4 O at 1.76 Å. At a charge of −1, it has 4 O at 1.99 to 2.07 Å, where Ge had 4 O at 1.76 Å, and lies 0.5 Å off the site, and one O atom has moved 0.8 Å off its site.", "HSE06 often makes so wide a gap too narrow, by a few tenths of an eV or, in the widest, by over 2 eV, so levels may lie further from one edge or both than is given, and one just inside the true gap may be missed."], "on_the_method": {"known_error": "Twenty donors' levels were 0.13 eV from measured ones on average, but the eight deeper than 0.1 eV were 0.3 off and the worst 1.2."}}, "run_times": {"this_property": ["Our DFT code, r²SCAN single point (36 atoms, 16 k-points): 12 s on 4 vCPUs (Intel Xeon).", "Our DFT code, HSE06 single point with band energies (36 atoms, 18 k-points, bands at 1 k-point): 2.5 min on 16 vCPUs (Intel Xeon).", "Our DFT code, r²SCAN single point with band energies (36 atoms, 32 k-points, bands at 4 k-points): 21 s on 4 vCPUs (Intel Xeon).", "Our DFT code, r²SCAN DFPT Γ-point phonons, permittivity and Born charges with their ground state (36 atoms, 16 k-points, further k-points of its own for the field's response): 1.8 min on 16 vCPUs (AMD EPYC).", "pydefect, finite-size charge corrections, 9 runs: 2 to 3 s each on 4 vCPUs, summing to 20 s.", "Its runs, timed or not, include those on the perfect crystal, and the semilocal search for the defect's structures."]}}